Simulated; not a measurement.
{"formula": "BaSc2S4", "space_group": "Cmcm", "property": "relaxed structure and formation energy", "method": {"name": "r²SCAN", "program": "dft", "known_error": "On compounds other than oxides and halides in our tests, it missed measured formation enthalpies by 0.06 eV per atom and volumes by 1.6% on average. Its competing phases and elements may have used any of our builds. Put on one zero, their energies agreed within 0.13 meV per atom in nine of ten, but about one magnetic run in fifty ended in another state."}, "notes": ["A learned potential took the relaxation's first steps, and DFT finished it. No distortion of lower symmetry was looked for, except any that an order of spins or orbitals brings, so the crystal may be unstable against one.", "The hull is built from a list of measured and predicted phases of these elements, in the same method. Most of those were relaxed by a learned potential and then loosely by DFT, which in a few left the potential's cell as it was.", "In our tests the cohesive energies of 22 transition metals missed by 0.4 eV per atom on average, and a compound carries its elements' errors in proportion.", "A label such as S1 counts that element's sites, in the structure's order.", "The formation energy is relative to bcc Ba, hcp Sc (ferromagnetic in r²SCAN, unlike the real metal; the moments lower that metal by about 40 meV per Sc atom) and orthorhombic S₈.", "The gap in r²SCAN is typically 20 to 30% too narrow, by our tests."], "values": {"formation_energy_eV_per_atom": -2.278, "energy_above_hull_meV_per_atom": 37, "cohesive_energy_eV_per_atom": 5.41, "band_gap_eV": 1.22, "gap_is_direct": false, "least_direct_gap_eV": 1.52, "density_g_per_cm3": 3.69, "volume_Å3_per_atom": 22.85, "magnetic_order": "none", "dimensions_of_bonding": 3, "is_polar": false, "nearest_neighbours_Å": {"Sc–S": 2.52, "Ba–S": 3.06}, "neighbours": {"Ba": "8 S (2 at 3.06, 4 at 3.14 and 2 at 3.55 Å) [1 more S at 3.93 Å]", "Sc": "6 S at 2.52 to 2.73 Å [ScS₆ octahedron, angles 82 to 97°]", "S1": "4 Sc at 2.73 Å and 2 Ba at 3.55 Å", "S2": "2 Sc at 2.52 Å (147° apart) and 2 Ba at 3.06 Å", "S3": "3 Sc (1 at 2.57 and 2 at 2.58 Å) and 2 Ba at 3.14 Å"}, "shortest_distances_of_other_pairs_Å": {"Sc–Sc": 3.83, "Ba–Ba": 3.88}, "lowest_mixture_of_other_formulas": [{"formula": "Ba3Sc2S6", "space_group": "R-3c", "share_of_atoms": 0.524, "formation_energy_eV_per_atom": -2.383, "structure_is_from": "our own calculations"}, {"formula": "Sc2S3", "space_group": "Fddd", "share_of_atoms": 0.476, "formation_energy_eV_per_atom": -2.197, "structure_is_from": "the Materials Project"}], "energy_above_that_mixture_meV_per_atom": 16}, "structure": {"cell": {"a": 3.881, "b": 12.588, "c": 13.099}, "sites": [["Ba", "4c", 0, 0.1087, 0.25], ["Sc", "8f", 0, 0.3642, 0.0658], ["S", "4a", 0, 0, 0], ["S", "4c", 0, 0.4208, 0.25], ["S", "8f", 0, 0.2649, 0.6053]], "relaxed_in": "r²SCAN", "before_relaxation": {"source": "a calculated one from the Alexandria database", "space_group": "Cmcm", "cell": {"a": 3.899, "b": 12.614, "c": 13.14}, "sites": [["Ba", "4c", 0, 0.1086, 0.25], ["Sc", "8f", 0, 0.3644, 0.0656], ["S", "4a", 0, 0, 0], ["S", "4c", 0, 0.4199, 0.25], ["S", "8f", 0, 0.2645, 0.6052]]}}, "notes_on_the_results": {"notes": ["Through its 8 S, Ba shares faces with 2 Ba, edges with 10 Sc, and corners with 2 Ba and 4 Sc. Through its 6 S, Sc shares edges with 5 Ba and 5 Sc, and corners with 2 Ba and 3 Sc (Sc–S–Sc 147 to 180°).", "The crystal lies 37 meV per atom above another structure of this formula, one built by analogy with a form of SrSc₂S₄, in space group Pnma. That structure has a formation energy of −2.314 eV per atom and 22.8 Å³ per atom, and is listed with 28 atoms in its primitive cell. On its own mesh of k-points, that structure's gap is 1.7 eV in r²SCAN.", "No moments survive from a start with parallel spins.", "The band gap is indirect, from Γ to the zone-boundary point k = (0, 1, 0). The least direct gap lies at a point near k = (0, 0.92, 0.25). Here k is in the reciprocal axes of the conventional cell."]}, "run_times": {"relaxation_and_ground_state": ["The learned potential PET-MAD, first guess at the structure, which DFT may not use (14 atoms): 11 s on 4 vCPUs (Intel Xeon).", "r²SCAN single point, 2 runs (14 atoms): 17 s (40 k-points, spin-polarised) and 19 s (180 k-points) on 4 vCPUs (AMD EPYC).", "r²SCAN relaxation (14 atoms, 40 k-points, 5 steps): 19 s on 4 vCPUs (AMD EPYC).", "r²SCAN single point with band energies (14 atoms, 40 k-points, bands at 50 k-points): 7 s on 16 vCPUs (AMD EPYC).", "r²SCAN single point with band energies, 2 runs (14 atoms, 40 k-points): 11 s (bands at 8 k-points) and 13 s (bands at 9 k-points) on 4 vCPUs (AMD EPYC).", "Together these used 7.9 vCPU-minutes."]}}